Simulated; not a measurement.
{"material": "Ti₂AlN on AlGaN₂(0001)", "family": "contacts to nitride semiconductors", "design": {"semiconductor": "AlGaN2", "face": "(0001)", "contact": "Ti2AlN"}, "name": "Ti₂AlN on AlGaN₂(0001)", "semiconductor": "AlGaN2", "semiconductor_face": "(0001)", "contact": "Ti2AlN", "contact_structure": "MAX phase", "contact_space_group": "P6_3/mmc", "spin": "none, so any magnetic order is left out", "terminating_element": null, "segregated_element": null, "method": "Periodic cells of alternating semiconductor and contact, each with two interfaces and its own orientation of the contact, which takes the strain. The learned potential PET-MAD chose each cell's endings and arrangement. Our DFT code then relaxed all but the semiconductor's middle in r²SCAN (with that build's own PAW datasets, at 510 eV). That build's own runs of the bulk crystals set its energies and levels against tables of the crystals' lattices, energies of formation and HSE06 band edges. Those tables and the comparison with measurements were made beforehand, with older builds of our DFT code. A barrier joins r²SCAN's Fermi level to the bulk's HSE06 band edges through the electrostatic potential in that middle, with spin–orbit coupling in the valence edge. It is the named face's, and the interface energy is the mean of that face's and the opposite one's. The interface energy is against the bulk semiconductor and the strained contact, whose strain energy is the learned potential's, at the chemical potentials given, which are in the middle of any range that is left free, and against the pure element for any added atoms. That with no reservoir has each cell at the potentials that favour it least, of those that the two crystals allow with the difference between the two mixed elements held as given. A relaxation has settled once its forces are under 0.12 eV/Å and the next step promises under 0.03 eV, or once they are under 0.35 eV/Å and two steps have gained under 0.03 eV.", "check_against_measurements": {"summary": "This method failed its comparison with measurements on such contacts. Against published electron barriers of 13 contacts on GaN and AlN, it was 1.16 eV off (root mean square), though studies of n-type and p-type layers differ by more than that among themselves. Within one study, the difference between two contacts was 1.00 eV off, which is worse than the 0.42 eV of predicting none. AlGaN₂, BN, most compounds and interface energies are unchecked. That comparison came before the search was made to favour stoichiometric faces, and a rerun of most of its cases was still worse than predicting none. The calculated gaps of GaN and AlN are 3.15 and 5.61 eV, against a measured 3.43 (Liu et al., MRS Proceedings) and 6.02 (Physical Review B 82, 075208, 2010). So these values are this method's, and aren't known to be a real contact's.", "properties": {}}, "notes": ["across this face the ordered alloy is a stack of pure planes, and each face is tried with only three of its four endings, so which parent compound's layer the contact meets, and a surplus of up to a plane, needn't be a preference", "on this polar face the barrier is rough, as the potential's slope in the semiconductor's middle is followed in a straight line to the face", "every interface is clean and at 0 K; the search lets the outer 3 to 4 Å of each crystal mix, which for a reactive metal can take up most or all of the contact, as that may be only 11 Å thick", "the search is short and can miss the lowest arrangement, and the barriers have no image lowering or band bending", "the k-mesh is shifted to leave out the zone's centre, so states at a band's very edge aren't sampled; a negative barrier means that the Fermi level lies in the band, and its size is rough", "VASP supplied the band edges' small steps from the k-mesh to the true extrema, and the spin–orbit shift", "the two mixed elements' chemical potentials differ as the energies of formation of AlN and GaN do, or as nearly as the contact allows", "AlGaN₂ is an ordered crystal, which stands for the alloy with equal parts", "the search could add or remove outer atoms, so the element that meets the contact needn't be the one that usually ends this face"], "caution": "Some of these results are doubtful; see the notes after them.", "electron_barrier_eV": null, "hole_barrier_eV": null, "hse06_band_gap_eV": 4.18, "interface_energy_J_per_m2": -1.62, "interface_energy_with_no_reservoir_J_per_m2": -0.27, "values_are": "means over the cells", "cells_without_a_result": 0, "barrier_standard_error_eV": null, "barrier_standard_error_is": null, "chemical_potentials_against_the_elements_eV": {"Al": -2.6, "Ga": -0.65, "N": -0.65, "Ti": -0.97}, "cells": [{"contact_face": "(0001)", "contact_strains_percent": [5.7, 5.7], "area_angstrom2": 25.7, "formula": "Al18Ga11N36Ti19", "electron_barrier_eV": null, "hole_barrier_eV": null, "interface_energy_J_per_m2": -1.98, "rough_electron_barrier_at_the_opposite_face_eV": null, "k_mesh": [6, 6, 1], "largest_force_eV_per_angstrom": 0.065, "relaxation_settled": true, "thickest_mixed_layer_angstrom": 0.5, "contact_atoms": 34, "contact_atoms_over_3.6_angstrom_from_the_semiconductors": 15, "structure_from_the_learned_potential": {"lattice_angstrom": [[-0.0, 5.448, 0.0], [-4.718, -2.724, 0.0], [1.579, -0.908, 38.563]], "species": ["Ti", "Ti", "Ti", "N", "N", "N", "Ti", "Ti", "Ti", "N", "N", "N", "Ga", "Ga", "N", "N", "N", "Al", "Al", "Al", "N", "N", "N", "Ga", "Ga", "Ga", "N", "N", "N", "Al", "Al", "Al", "N", "N", "N", "Ga", "Ga", "Ga", "N", "N", "N", "Al", "Al", "Al", "N", "N", "N", "Ga", "Ga", "Ga", "Al", "N", "N", "N", "Al", "Al", "Ti", "N", "N", "N", "Ti", "Ti", "Ti", "N", "N", "N", "Ti", "Ti", "Ti", "Al", "Al", "Al", "Ti", "Ti", "Ti", "N", "N", "N", "Ti", "Ti", "Ti", "Al", "Al", "Al"], "cartesian_positions_angstrom": [[-1.579, 2.717, -14.226], [-0.004, 5.437, -14.227], [-3.148, -0.007, -14.226], [-0.003, 1.809, -13.155], [-1.576, 4.534, -13.141], [-3.149, 1.81, -13.141], [-3.2, -1.792, -11.965], [-1.524, 0.928, -11.97], [-0.006, 3.566, -11.966], [-3.016, 0.069, -10.777], [-1.703, 2.794, -10.778], [-0.0, 5.291, -10.779], [-1.573, 4.534, -9.774], [-3.144, 1.809, -9.775], [-1.573, 4.539, -7.908], [-3.146, 1.815, -7.908], [-0.001, 1.815, -7.791], [-3.198, -0.031, -7.319], [-0.0, 0.059, -7.32], [-1.521, 2.693, -7.319], [-3.128, 0.011, -5.419], [-0.001, -0.021, -5.42], [-1.593, 2.735, -5.419], [-4.719, -0.908, -4.8], [-1.573, 4.54, -4.758], [-3.146, 1.816, -4.758], [-4.718, -0.908, -2.798], [-1.573, 4.54, -2.798], [-3.145, 1.816, -2.798], [-3.145, 0.0, -2.226], [0.0, 0.0, -2.226], [-1.573, 2.724, -2.226], [-3.145, 0.0, -0.334], [0.0, 0.0, -0.334], [-1.573, 2.724, -0.334], [-4.718, -0.908, 0.334], [-1.573, 4.54, 0.334], [-3.145, 1.816, 0.334], [-4.718, -0.908, 2.3], [-1.573, 4.54, 2.3], [-3.145, 1.816, 2.3], [-3.145, 0.0, 2.872], [0.0, 0.0, 2.872], [-1.573, 2.724, 2.872], [-3.164, -0.009, 4.802], [0.015, -0.009, 4.802], [-1.575, 2.744, 4.801], [-4.745, -0.921, 5.396], [-1.574, 4.57, 5.396], [-3.122, 1.803, 5.396], [-3.308, -0.096, 7.947], [-0.1, 1.757, 7.429], [-3.044, 1.757, 7.428], [-1.573, -0.795, 7.429], [-4.556, 2.625, 7.943], [-1.573, 2.911, 7.946], [-1.569, 0.904, 9.323], [-1.569, 2.725, 9.876], [0.008, -0.005, 9.876], [-3.145, -0.003, 9.875], [0.113, 1.877, 11.122], [-3.252, 1.877, 11.122], [-1.569, 4.406, 11.122], [-3.142, -1.819, 12.317], [0.004, 3.628, 12.317], [-1.568, 0.904, 12.265], [-3.134, -0.001, 13.357], [-0.003, -0.001, 13.356], [-1.569, 2.71, 13.358], [-3.14, 1.812, 15.558], [0.006, 1.812, 15.558], [-1.567, -0.912, 15.558], [-1.566, 2.716, 17.758], [-3.138, -0.008, 17.758], [0.006, 5.441, 17.758], [-3.141, 3.626, 18.85], [0.004, 3.626, 18.849], [-1.569, 0.902, 18.85], [-3.14, 1.808, 19.941], [0.005, 1.808, 19.941], [-1.567, 4.532, 19.941], [-1.57, 2.718, 22.142], [-3.142, -0.008, 22.142], [0.004, -0.006, 22.142]]}, "structure_relaxed_in_r2scan": {"lattice_angstrom": [[0.0, 5.448, 0.0], [-4.718, -2.724, 0.0], [1.574, -0.909, 38.549]], "species": ["Ti", "Ti", "Ti", "N", "N", "N", "Ti", "Ti", "Ti", "N", "N", "N", "Ga", "Ga", "N", "N", "N", "Al", "Al", "Al", "N", "N", "N", "Ga", "Ga", "Ga", "N", "N", "N", "Al", "Al", "Al", "N", "N", "N", "Ga", "Ga", "Ga", "N", "N", "N", "Al", "Al", "Al", "N", "N", "N", "Ga", "Ga", "Ga", "Al", "N", "N", "N", "Al", "Al", "Ti", "N", "N", "N", "Ti", "Ti", "Ti", "N", "N", "N", "Ti", "Ti", "Ti", "Al", "Al", "Al", "Ti", "Ti", "Ti", "N", "N", "N", "Ti", "Ti", "Ti", "Al", "Al", "Al"], "cartesian_positions_angstrom": [[-1.574, 2.724, -14.243], [0.0, 5.443, -14.243], [-3.142, 0.0, -14.244], [0.001, 1.814, -13.154], [-1.573, 4.539, -13.148], [-3.145, 1.814, -13.148], [-3.182, -1.795, -11.992], [-1.528, 0.926, -11.99], [0.005, 3.582, -11.99], [-3.008, 0.079, -10.78], [-1.71, 2.803, -10.78], [-0.001, 5.288, -10.78], [-1.573, 4.538, -9.788], [-3.145, 1.816, -9.788], [-1.573, 4.54, -7.904], [-3.146, 1.815, -7.904], [-0.0, 1.816, -7.784], [-3.196, -0.03, -7.327], [-0.0, 0.057, -7.327], [-1.523, 2.695, -7.326], [-3.127, 0.011, -5.412], [-0.0, -0.022, -5.412], [-1.591, 2.734, -5.412], [-4.718, -0.908, -4.815], [-1.573, 4.54, -4.769], [-3.146, 1.816, -4.769], [-4.718, -0.908, -2.798], [-1.573, 4.54, -2.798], [-3.145, 1.816, -2.798], [-3.145, 0.0, -2.226], [0.0, 0.0, -2.226], [-1.573, 2.724, -2.226], [-3.145, 0.0, -0.334], [0.0, 0.0, -0.334], [-1.573, 2.724, -0.334], [-4.718, -0.908, 0.334], [-1.573, 4.54, 0.334], [-3.145, 1.816, 0.334], [-4.718, -0.908, 2.3], [-1.573, 4.54, 2.3], [-3.145, 1.816, 2.3], [-3.145, 0.0, 2.872], [0.0, 0.0, 2.872], [-1.573, 2.724, 2.872], [-3.158, -0.008, 4.789], [0.014, -0.008, 4.789], [-1.572, 2.739, 4.789], [-4.74, -0.922, 5.417], [-1.572, 4.565, 5.417], [-3.123, 1.803, 5.416], [-3.305, -0.094, 7.974], [-0.091, 1.762, 7.405], [-3.053, 1.762, 7.404], [-1.572, -0.803, 7.405], [-4.556, 2.63, 7.976], [-1.572, 2.909, 7.974], [-1.572, 0.907, 9.352], [-1.571, 2.767, 9.858], [0.042, -0.025, 9.857], [-3.182, -0.024, 9.858], [0.111, 1.88, 11.064], [-3.255, 1.878, 11.065], [-1.573, 4.411, 11.064], [-3.146, -1.818, 12.268], [0.0, 3.633, 12.268], [-1.572, 0.906, 12.19], [-3.139, -0.002, 13.301], [0.001, -0.001, 13.299], [-1.569, 2.718, 13.301], [-3.149, 1.816, 15.51], [0.006, 1.813, 15.508], [-1.568, -0.914, 15.508], [-1.572, 2.721, 17.709], [-3.144, -0.001, 17.709], [0.0, 5.446, 17.709], [-3.144, 3.63, 18.811], [0.002, 3.629, 18.81], [-1.572, 0.906, 18.81], [-3.141, 1.811, 19.911], [0.002, 1.812, 19.911], [-1.568, 4.538, 19.912], [-1.569, 2.716, 22.111], [-3.14, -0.001, 22.11], [0.004, -0.004, 22.111]]}}, {"contact_face": "(0001)", "contact_strains_percent": [5.7, 5.7], "area_angstrom2": 60.0, "formula": "Al49Ga27N91Ti59", "electron_barrier_eV": null, "hole_barrier_eV": null, "interface_energy_J_per_m2": -1.26, "rough_electron_barrier_at_the_opposite_face_eV": null, "k_mesh": [4, 4, 1], "largest_force_eV_per_angstrom": 0.111, "relaxation_settled": true, "thickest_mixed_layer_angstrom": 0.8, "contact_atoms": 108, "contact_atoms_over_3.6_angstrom_from_the_semiconductors": 70, "structure_from_the_learned_potential": {"lattice_angstrom": [[-1.573, 8.172, 0.0], [-6.291, -5.448, 0.0], [0.685, -2.051, 45.556]], "species": ["Ti", "Ti", "Ti", "Ti", "Ti", "Ti", "Ti", "N", "N", "N", "N", "N", "N", "N", "Ti", "Ti", "Ti", "Ti", "Ti", "Ti", "Ti", "N", "N", "N", "N", "N", "N", "N", "Ti", "Ga", "Ga", "Ga", "Ga", "Ga", "Ga", "N", "N", "N", "N", "N", "N", "N", "Al", "Al", "Al", "Al", "Al", "Al", "Al", "N", "N", "N", "N", "N", "N", "N", "Ga", "Ga", "Ga", "Ga", "Ga", "Ga", "Ga", "N", "N", "N", "N", "N", "N", "N", "Al", "Al", "Al", "Al", "Al", "Al", "Al", "N", "N", "N", "N", "N", "N", "N", "Ga", "Ga", "Ga", "Ga", "Ga", "Ga", "Ga", "N", "N", "N", "N", "N", "N", "N", "Al", "Al", "Al", "Al", "Al", "Al", "Al", "N", "N", "N", "N", "N", "N", "N", "Ga", "Ga", "Ga", "Ga", "Ga", "Ga", "Ga", "Al", "Al", "Al", "Al", "N", "N", "N", "N", "N", "N", "N", "Al", "Al", "Al", "Ti", "Ti", "N", "N", "N", "N", "N", "N", "N", "Ti", "Ti", "Ti", "Ti", "Ti", "Ti", "Ti", "N", "N", "N", "N", "N", "N", "N", "Ti", "Ti", "Ti", "Ti", "Ti", "Ti", "Ti", "Al", "Al", "Al", "Al", "Al", "Al", "Al", "Ti", "Ti", "Ti", "Ti", "Ti", "Ti", "Ti", "N", "N", "N", "N", "N", "N", "N", "Ti", "Ti", "Ti", "Ti", "Ti", "Ti", "Ti", "Al", "Al", "Al", "Al", "Al", "Al", "Al", "Ti", "Ti", "Ti", "Ti", "Ti", "Ti", "Ti", "N", "N", "N", "N", "N", "N", "N", "Ti", "Ti", "Ti", "Ti", "Ti", "Ti", "Ti", "Al", "Al", "Al", "Al", "Al", "Al", "Al"], "cartesian_positions_angstrom": [[-2.675, 6.871, -14.641], [-6.063, 2.586, -14.631], [-3.141, 3.768, -14.626], [-0.675, 1.805, -14.618], [-3.586, 0.631, -14.6], [-6.486, -0.518, -14.595], [-4.049, -2.456, -14.59], [-6.274, -5.324, -13.593], [-2.903, -1.041, -13.504], [-1.959, 5.168, -13.491], [-5.382, 0.911, -13.484], [-2.504, 2.037, -13.491], [-4.948, 4.065, -13.483], [-5.838, -2.209, -13.467], [-4.337, 2.389, -12.5], [-1.363, 3.386, -12.495], [-3.695, 5.499, -12.493], [-5.18, -3.921, -12.441], [-7.206, 1.205, -12.432], [-1.72, 0.316, -12.442], [-4.705, -0.763, -12.429], [-6.269, -5.413, -10.75], [-6.296, -0.012, -10.678], [-4.698, -2.719, -10.65], [-3.167, 0.015, -10.644], [-1.562, 2.752, -10.531], [-4.691, 2.714, -10.508], [-3.163, 5.414, -10.486], [-1.563, -0.919, -9.961], [-6.239, 1.797, -9.861], [-6.291, -3.59, -9.858], [-3.114, 1.826, -9.83], [-4.752, 4.517, -9.823], [-1.55, 4.556, -9.82], [-4.741, -0.925, -9.805], [-1.572, -0.901, -7.959], [-6.3, 1.81, -7.938], [-6.282, -3.638, -7.934], [-4.722, -0.907, -7.91], [-3.139, 1.811, -7.904], [-1.563, 4.545, -7.901], [-4.729, 4.54, -7.899], [-3.148, 5.446, -7.312], [0.001, 0.001, -7.315], [-4.718, 2.722, -7.306], [-1.568, 2.723, -7.303], [-3.14, 0.004, -7.301], [-4.719, -2.731, -7.29], [-6.297, 0.005, -7.289], [-4.723, -2.722, -5.433], [-6.29, 0.004, -5.433], [-3.146, -0.003, -5.44], [-4.721, 2.723, -5.442], [-0.001, 0.001, -5.45], [-1.572, 2.724, -5.44], [-3.146, 5.45, -5.445], [-6.293, -3.632, -4.744], [-1.574, 4.541, -4.746], [-4.718, -0.906, -4.741], [-6.292, 1.82, -4.743], [-1.572, -0.908, -4.748], [-3.146, 1.816, -4.747], [-4.718, 4.541, -4.748], [-6.291, -3.632, -2.798], [-1.573, 4.54, -2.798], [-4.718, -0.908, -2.798], [-6.291, 1.816, -2.798], [-1.573, -0.908, -2.798], [-3.145, 1.816, -2.798], [-4.718, 4.54, -2.798], [-4.718, -2.724, -2.226], [-6.291, -0.0, -2.226], [-3.145, -0.0, -2.226], [-4.718, 2.724, -2.226], [0.0, 0.0, -2.226], [-1.573, 2.724, -2.226], [-3.145, 5.448, -2.226], [-4.718, -2.724, -0.334], [-6.291, -0.0, -0.334], [-3.145, -0.0, -0.334], [-4.718, 2.724, -0.334], [0.0, 0.0, -0.334], [-1.573, 2.724, -0.334], [-3.145, 5.448, -0.334], [-6.291, -3.632, 0.334], [-1.573, 4.54, 0.334], [-4.718, -0.908, 0.334], [-6.291, 1.816, 0.334], [-1.573, -0.908, 0.334], [-3.145, 1.816, 0.334], [-4.718, 4.54, 0.334], [-6.291, -3.632, 2.3], [-1.573, 4.54, 2.3], [-4.718, -0.908, 2.3], [-6.291, 1.816, 2.3], [-1.573, -0.908, 2.3], [-3.145, 1.816, 2.3], [-4.718, 4.54, 2.3], [-4.718, -2.724, 2.872], [-6.291, -0.0, 2.872], [-3.145, -0.0, 2.872], [-4.718, 2.724, 2.872], [0.0, 0.0, 2.872], [-1.573, 2.724, 2.872], [-3.145, 5.448, 2.872], [-4.726, -2.727, 4.983], [-6.32, 0.038, 4.771], [-3.112, 0.014, 4.77], [-4.703, 2.703, 4.763], [-0.034, -0.042, 4.777], [-1.605, 2.747, 4.773], [-3.104, 5.448, 4.778], [-6.435, -3.712, 5.354], [-1.549, 4.537, 5.49], [-4.718, -0.745, 5.353], [-6.288, 1.856, 5.403], [-1.61, -0.946, 5.483], [-3.14, 1.808, 5.468], [-4.582, 4.474, 5.38], [-4.742, -2.729, 6.96], [-2.653, 0.3, 8.455], [-6.334, 0.151, 7.988], [-4.604, 2.743, 8.055], [-3.114, 1.848, 7.393], [-4.83, -0.912, 7.336], [-6.23, 1.906, 7.388], [-1.58, -0.953, 7.448], [-1.546, 4.548, 7.447], [-4.718, 4.573, 7.432], [-6.315, -3.711, 7.415], [-1.606, 8.012, 7.889], [-3.107, 5.425, 8.251], [-1.586, 2.735, 8.203], [-4.985, -4.069, 9.225], [-4.655, -1.252, 9.249], [-2.224, 4.914, 9.938], [-6.174, -5.54, 9.831], [-2.251, 1.698, 9.8], [-5.83, -2.54, 10.102], [-5.467, 0.376, 9.815], [-2.88, -1.251, 9.879], [-4.877, 3.45, 9.904], [-2.65, 6.561, 11.034], [-3.125, 3.396, 11.003], [-3.521, 0.337, 11.218], [-6.032, 2.122, 11.115], [-0.682, 1.494, 11.137], [-6.636, -0.89, 11.142], [-3.955, -2.874, 11.293], [-1.766, 0.035, 12.31], [-7.201, 0.795, 12.292], [-4.242, 1.957, 12.3], [-1.368, 3.148, 12.318], [-3.756, 5.075, 12.316], [-5.126, -4.288, 12.351], [-4.693, -1.13, 12.344], [-2.019, 4.827, 13.378], [-6.266, -5.683, 13.377], [-2.448, 1.722, 13.386], [-2.886, -1.408, 13.392], [-4.907, 3.619, 13.385], [-5.385, 0.527, 13.385], [-5.817, -2.566, 13.403], [-0.656, 1.446, 15.584], [-4.012, -2.838, 15.586], [-6.504, -0.881, 15.585], [-2.666, 6.508, 15.584], [-3.57, 0.288, 15.584], [-6.044, 2.219, 15.583], [-3.12, 3.397, 15.586], [-6.269, -5.686, 17.785], [-4.921, 3.653, 17.785], [-5.82, -2.573, 17.783], [-2.001, 4.821, 17.787], [-2.899, -1.405, 17.784], [-5.37, 0.54, 17.784], [-2.45, 1.708, 17.785], [-5.146, -4.258, 18.876], [-3.799, 5.081, 18.877], [-4.697, -1.146, 18.876], [-7.169, 0.801, 18.877], [-1.776, 0.022, 18.876], [-4.248, 1.967, 18.877], [-1.327, 3.135, 18.876], [-0.652, 1.448, 19.969], [-4.022, -2.833, 19.968], [-6.493, -0.888, 19.968], [-2.674, 6.507, 19.969], [-3.573, 0.28, 19.969], [-6.044, 2.226, 19.969], [-3.124, 3.393, 19.969], [-6.267, -5.687, 22.166], [-4.919, 3.652, 22.166], [-5.818, -2.573, 22.166], [-1.998, 4.821, 22.166], [-2.896, -1.406, 22.166], [-5.368, 0.539, 22.166], [-2.447, 1.707, 22.166], [-0.654, 1.442, 24.363], [-4.023, -2.838, 24.361], [-6.495, -0.891, 24.365], [-2.674, 6.501, 24.364], [-3.574, 0.276, 24.363], [-6.046, 2.22, 24.364], [-3.124, 3.388, 24.364], [-5.149, -4.263, 25.452], [-3.799, 5.077, 25.454], [-4.699, -1.148, 25.453], [-7.17, 0.797, 25.458], [-1.778, 0.018, 25.454], [-4.25, 1.964, 25.454], [-1.329, 3.132, 25.454], [-6.271, -5.688, 26.551], [-4.923, 3.65, 26.545], [-5.82, -2.578, 26.546], [-2.002, 4.816, 26.554], [-2.902, -1.409, 26.546], [-5.371, 0.537, 26.552], [-2.451, 1.704, 26.55], [-0.65, 1.456, 28.745], [-4.023, -2.837, 28.746], [-6.478, -0.907, 28.74], [-2.691, 6.512, 28.74], [-3.562, 0.278, 28.742], [-6.039, 2.246, 28.744], [-3.137, 3.387, 28.742]]}, "structure_relaxed_in_r2scan": {"lattice_angstrom": [[-1.573, 8.172, 0.0], [-6.291, -5.448, 0.0], [0.301, -2.333, 45.507]], "species": ["Ti", "Ti", "Ti", "Ti", "Ti", "Ti", "Ti", "N", "N", "N", "N", "N", "N", "N", "Ti", "Ti", "Ti", "Ti", "Ti", "Ti", "Ti", "N", "N", "N", "N", "N", "N", "N", "Ti", "Ga", "Ga", "Ga", "Ga", "Ga", "Ga", "N", "N", "N", "N", "N", "N", "N", "Al", "Al", "Al", "Al", "Al", "Al", "Al", "N", "N", "N", "N", "N", "N", "N", "Ga", "Ga", "Ga", "Ga", "Ga", "Ga", "Ga", "N", "N", "N", "N", "N", "N", "N", "Al", "Al", "Al", "Al", "Al", "Al", "Al", "N", "N", "N", "N", "N", "N", "N", "Ga", "Ga", "Ga", "Ga", "Ga", "Ga", "Ga", "N", "N", "N", "N", "N", "N", "N", "Al", "Al", "Al", "Al", "Al", "Al", "Al", "N", "N", "N", "N", "N", "N", "N", "Ga", "Ga", "Ga", "Ga", "Ga", "Ga", "Ga", "Al", "Al", "Al", "Al", "N", "N", "N", "N", "N", "N", "N", "Al", "Al", "Al", "Ti", "Ti", "N", "N", "N", "N", "N", "N", "N", "Ti", "Ti", "Ti", "Ti", "Ti", "Ti", "Ti", "N", "N", "N", "N", "N", "N", "N", "Ti", "Ti", "Ti", "Ti", "Ti", "Ti", "Ti", "Al", "Al", "Al", "Al", "Al", "Al", "Al", "Ti", "Ti", "Ti", "Ti", "Ti", "Ti", "Ti", "N", "N", "N", "N", "N", "N", "N", "Ti", "Ti", "Ti", "Ti", "Ti", "Ti", "Ti", "Al", "Al", "Al", "Al", "Al", "Al", "Al", "Ti", "Ti", "Ti", "Ti", "Ti", "Ti", "Ti", "N", "N", "N", "N", "N", "N", "N", "Ti", "Ti", "Ti", "Ti", "Ti", "Ti", "Ti", "Al", "Al", "Al", "Al", "Al", "Al", "Al"], "cartesian_positions_angstrom": [[-2.578, 7.124, -14.645], [-5.96, 2.805, -14.575], [-3.024, 4.014, -14.539], [-0.58, 2.059, -14.539], [-3.484, 0.882, -14.591], [-6.396, -0.288, -14.568], [-3.955, -2.22, -14.543], [-6.2, -5.094, -13.563], [-2.774, -0.785, -13.514], [-1.865, 5.422, -13.468], [-5.291, 1.157, -13.463], [-2.406, 2.287, -13.45], [-4.857, 4.298, -13.427], [-5.704, -1.96, -13.418], [-4.215, 2.596, -12.497], [-1.219, 3.655, -12.449], [-3.588, 5.755, -12.478], [-5.091, -3.68, -12.447], [-7.156, 1.453, -12.441], [-1.64, 0.554, -12.333], [-4.564, -0.453, -12.454], [-6.193, -5.357, -10.714], [-6.328, -0.003, -10.664], [-4.698, -2.715, -10.536], [-3.201, 0.028, -10.625], [-1.566, 2.729, -10.519], [-4.695, 2.713, -10.481], [-3.183, 5.371, -10.482], [-1.542, -0.896, -10.094], [-6.252, 1.808, -9.86], [-6.28, -3.593, -9.848], [-3.13, 1.82, -9.834], [-4.751, 4.514, -9.82], [-1.58, 4.55, -9.821], [-4.756, -0.914, -9.83], [-1.566, -0.904, -7.942], [-6.296, 1.812, -7.902], [-6.289, -3.635, -7.886], [-4.724, -0.904, -7.892], [-3.138, 1.812, -7.874], [-1.564, 4.543, -7.874], [-4.725, 4.536, -7.858], [-3.148, 5.467, -7.334], [-0.014, -0.008, -7.329], [-4.716, 2.721, -7.31], [-1.57, 2.722, -7.308], [-3.124, -0.008, -7.332], [-4.719, -2.73, -7.305], [-6.292, 0.005, -7.302], [-4.721, -2.722, -5.417], [-6.289, 0.002, -5.416], [-3.144, -0.005, -5.431], [-4.719, 2.719, -5.419], [0.001, -0.001, -5.43], [-1.572, 2.724, -5.417], [-3.144, 5.449, -5.43], [-6.291, -3.635, -4.759], [-1.575, 4.541, -4.76], [-4.715, -0.907, -4.758], [-6.293, 1.818, -4.757], [-1.572, -0.91, -4.764], [-3.145, 1.81, -4.762], [-4.716, 4.54, -4.764], [-6.291, -3.632, -2.798], [-1.573, 4.54, -2.798], [-4.718, -0.908, -2.798], [-6.291, 1.816, -2.798], [-1.573, -0.908, -2.798], [-3.145, 1.816, -2.798], [-4.718, 4.54, -2.798], [-4.718, -2.724, -2.226], [-6.291, 0.0, -2.226], [-3.145, 0.0, -2.226], [-4.718, 2.724, -2.226], [0.0, 0.0, -2.226], [-1.573, 2.724, -2.226], [-3.145, 5.448, -2.226], [-4.718, -2.724, -0.334], [-6.291, 0.0, -0.334], [-3.145, 0.0, -0.334], [-4.718, 2.724, -0.334], [0.0, 0.0, -0.334], [-1.573, 2.724, -0.334], [-3.145, 5.448, -0.334], [-6.291, -3.632, 0.334], [-1.573, 4.54, 0.334], [-4.718, -0.908, 0.334], [-6.291, 1.816, 0.334], [-1.573, -0.908, 0.334], [-3.145, 1.816, 0.334], [-4.718, 4.54, 0.334], [-6.291, -3.632, 2.3], [-1.573, 4.54, 2.3], [-4.718, -0.908, 2.3], [-6.291, 1.816, 2.3], [-1.573, -0.908, 2.3], [-3.145, 1.816, 2.3], [-4.718, 4.54, 2.3], [-4.718, -2.724, 2.872], [-6.291, 0.0, 2.872], [-3.145, 0.0, 2.872], [-4.718, 2.724, 2.872], [0.0, 0.0, 2.872], [-1.573, 2.724, 2.872], [-3.145, 5.448, 2.872], [-4.722, -2.722, 4.94], [-6.304, 0.023, 4.763], [-3.131, 0.011, 4.75], [-4.724, 2.694, 4.724], [-0.038, -0.025, 4.754], [-1.595, 2.732, 4.756], [-3.094, 5.443, 4.736], [-6.404, -3.692, 5.426], [-1.549, 4.522, 5.501], [-4.714, -0.786, 5.414], [-6.303, 1.851, 5.416], [-1.616, -0.951, 5.458], [-3.157, 1.82, 5.47], [-4.595, 4.477, 5.364], [-4.66, -2.731, 7.258], [-2.964, 0.162, 8.286], [-6.344, 0.181, 7.989], [-4.707, 2.782, 8.063], [-3.19, 1.853, 7.372], [-4.737, -0.793, 7.392], [-6.321, 1.921, 7.366], [-1.683, -1.012, 7.4], [-1.512, 4.523, 7.439], [-4.614, 4.5, 7.277], [-6.391, -3.765, 7.399], [-1.733, 7.971, 7.902], [-3.131, 5.352, 8.184], [-1.659, 2.682, 8.264], [-5.291, -4.042, 9.305], [-4.875, -1.358, 9.348], [-2.445, 4.818, 9.915], [-6.457, -5.635, 9.834], [-2.561, 1.613, 9.818], [-6.237, -2.562, 10.09], [-5.763, 0.388, 9.835], [-3.082, -1.336, 9.891], [-5.14, 3.454, 9.875], [-2.951, 6.548, 10.985], [-3.428, 3.354, 11.006], [-3.772, 0.32, 11.151], [-6.293, 2.006, 11.025], [-1.003, 1.436, 11.12], [-6.986, -0.927, 11.07], [-4.189, -2.905, 11.307], [-2.04, -0.013, 12.286], [-7.476, 0.758, 12.251], [-4.531, 1.915, 12.252], [-1.687, 3.109, 12.286], [-4.009, 5.025, 12.306], [-5.398, -4.319, 12.299], [-4.945, -1.168, 12.287], [-2.306, 4.792, 13.355], [-6.518, -5.712, 13.326], [-2.739, 1.674, 13.352], [-3.153, -1.448, 13.363], [-5.202, 3.57, 13.355], [-5.654, 0.457, 13.336], [-6.106, -2.59, 13.369], [-0.931, 1.398, 15.547], [-4.295, -2.887, 15.552], [-6.77, -0.927, 15.555], [-2.935, 6.478, 15.555], [-3.859, 0.244, 15.553], [-6.324, 2.165, 15.548], [-3.4, 3.35, 15.557], [-6.547, -5.735, 17.764], [-5.2, 3.599, 17.756], [-6.099, -2.625, 17.751], [-2.28, 4.768, 17.758], [-3.18, -1.457, 17.756], [-5.652, 0.488, 17.761], [-2.729, 1.655, 17.758], [-5.426, -4.299, 18.852], [-4.08, 5.039, 18.849], [-4.978, -1.188, 18.851], [-7.449, 0.759, 18.853], [-2.057, -0.02, 18.852], [-4.528, 1.925, 18.854], [-1.607, 3.093, 18.851], [-0.937, 1.419, 19.942], [-4.308, -2.864, 19.94], [-6.778, -0.919, 19.941], [-2.958, 6.475, 19.94], [-3.856, 0.249, 19.942], [-6.328, 2.195, 19.944], [-3.409, 3.363, 19.941], [-6.558, -5.725, 22.144], [-5.207, 3.621, 22.144], [-6.106, -2.607, 22.144], [-2.287, 4.782, 22.144], [-3.184, -1.445, 22.143], [-5.659, 0.5, 22.144], [-2.74, 1.673, 22.143], [-0.939, 1.42, 24.34], [-4.31, -2.86, 24.345], [-6.783, -0.915, 24.347], [-2.961, 6.476, 24.347], [-3.86, 0.25, 24.344], [-6.331, 2.196, 24.342], [-3.409, 3.367, 24.346], [-5.429, -4.302, 25.431], [-4.08, 5.038, 25.441], [-4.982, -1.187, 25.439], [-7.453, 0.754, 25.441], [-2.058, -0.022, 25.434], [-4.529, 1.924, 25.434], [-1.61, 3.095, 25.44], [-6.55, -5.737, 26.528], [-5.203, 3.594, 26.524], [-6.099, -2.633, 26.528], [-2.283, 4.766, 26.548], [-3.18, -1.459, 26.533], [-5.651, 0.489, 26.531], [-2.729, 1.652, 26.525], [-0.937, 1.409, 28.741], [-4.302, -2.899, 28.726], [-6.741, -0.955, 28.723], [-2.96, 6.504, 28.724], [-3.839, 0.258, 28.734], [-6.347, 2.205, 28.737], [-3.437, 3.313, 28.73]]}}], "notes_on_the_results": {"why_null": "Values of electron_barrier_eV, hole_barrier_eV, barrier_standard_error_eV, barrier_standard_error_is and rough_electron_barrier_at_the_opposite_face_eV that aren't known to be sound are left out.", "notes": ["a negative interface energy may mean that the two crystals gain by reacting, or may come from where a free chemical potential was put in its range. The barrier is that of the arrangements found, and another search could give a different one", "the search could add or remove atoms at the chemical potentials given, as if from a reservoir, and the interface energy includes what that gained; had the two crystals been their only source, with pure elements left over or the alloy's proportions shifted, the same cells would give −0.27 J/m², or less if those elements reacted in turn"]}, "run_times": ["structure search with the learned potential PET-MAD, 3 runs (84 to 226 atoms): 414 to 1,797 s each on 16 vCPUs (AMD EPYC).", "r²SCAN relaxation of a contact's cell in our DFT code, 2 runs (84 to 226 atoms): 198 to 860 s each on 16 vCPUs (Intel Xeon).", "r²SCAN single point of a contact's cell in our DFT code (84 atoms): 104 s on 16 vCPUs (Intel Xeon).", "r²SCAN single point of the bulk semiconductor in our DFT code (4 atoms): 4 s on 16 vCPUs (AMD EPYC).", "r²SCAN single points of the bulk references in our DFT code, 3 runs (2 to 8 atoms): 4 to 11 s each on 8 vCPUs (AMD EPYC, Intel Xeon).", "r²SCAN single points of the bulk references in our DFT code, 3 runs (1 to 4 atoms): 4 to 7 s each on 16 vCPUs (AMD EPYC).", "r²SCAN single point of a contact's cell in our DFT code (226 atoms): 261 s on 32 vCPUs (Intel Xeon)."]}